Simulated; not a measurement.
{"material": "amorphous Si₆₄N₃₆ at 2.281 g/cm³", "nominal_atomic_percent": {"N": 36.0, "Si": 64.0}, "how_its_cells_were_made": "Learned potentials (NEPs) cooled 6 melts of about 100 atoms (starting temperature 2800 to 3300 K) at 4.9 to 23 K/ps, at the stated density. Of several coolings of each, the amorphous one of lowest energy was annealed by the learned potential PET-MAD. The amorphous ones were 6 from NEP89. VASP, in r²SCAN+rVV10 without spin, then relaxed each glass's atoms at 0 K. Springs hindered gas molecules from forming while it was hot. The density is an input. So fast a quench leaves far more dangling bonds than a real film has, and the composition may really crystallise or unmix.", "cell": "Number 1 of 5. One cell's values scatter about the glass's.", "atoms_in_the_cell": {"N": 36, "Si": 64}, "structure": {"method": "A learned potential's quench, last relaxed in r²SCAN+rVV10 by our DFT code.", "cubic_cell_side_angstrom": 11.877, "positions_angstrom": {"N": [[7.43, 9.04, 2.94], [0.85, 6.13, 8.86], [7.84, 5.99, 4.0], [6.65, 10.94, 5.0], [3.61, 5.01, 3.63], [3.18, 9.49, 0.74], [4.78, 10.14, 2.97], [11.28, 6.67, 11.48], [3.54, 6.9, 8.17], [0.71, 8.18, 1.57], [5.36, 10.87, 11.35], [3.13, 6.73, 1.42], [4.5, 8.59, 10.17], [5.34, 5.9, 5.82], [4.85, 1.04, 4.16], [7.05, 8.17, 5.45], [2.27, 7.62, 3.94], [1.58, 5.03, 11.69], [3.79, 0.33, 1.59], [2.05, 7.57, 10.86], [7.57, 6.16, 1.09], [11.8, 5.48, 2.16], [4.14, 4.18, 0.95], [9.06, 4.99, 10.68], [5.71, 8.41, 0.86], [6.22, 7.75, 7.93], [8.34, 8.67, 0.23], [5.21, 7.32, 3.42], [5.21, 1.82, 11.4], [1.75, 3.3, 2.01], [9.8, 7.43, 2.16], [5.7, 5.09, 8.55], [6.69, 6.99, 10.49], [6.44, 4.3, 11.27], [4.12, 5.86, 10.68], [1.73, 10.45, 2.89]], "Si": [[10.87, 10.75, 10.38], [3.48, 7.28, 9.89], [11.38, 8.53, 5.19], [7.09, 0.41, 1.92], [5.52, 3.29, 0.45], [9.95, 6.47, 10.31], [8.5, 10.46, 7.45], [5.76, 2.55, 4.56], [2.93, 3.86, 7.01], [9.83, 10.29, 5.48], [6.94, 2.34, 6.75], [6.91, 2.71, 2.36], [5.17, 6.41, 7.52], [5.74, 11.49, 3.65], [8.85, 8.98, 1.88], [7.94, 4.79, 0.11], [3.66, 1.46, 2.97], [5.61, 1.78, 9.66], [11.33, 6.98, 1.38], [10.33, 0.04, 3.87], [11.6, 5.34, 3.95], [1.4, 1.98, 3.15], [0.64, 4.23, 1.08], [9.67, 3.38, 10.08], [7.68, 9.55, 4.62], [7.02, 7.53, 0.21], [6.76, 11.73, 6.58], [7.98, 1.87, 9.25], [11.01, 0.23, 0.56], [6.45, 10.7, 9.91], [1.24, 6.96, 5.29], [6.35, 6.81, 4.64], [10.75, 3.64, 7.85], [4.34, 4.51, 5.16], [9.82, 7.12, 6.58], [0.91, 6.28, 10.65], [3.27, 5.45, 0.22], [1.09, 8.78, 3.2], [9.11, 3.62, 2.02], [9.25, 11.34, 1.9], [8.65, 6.04, 2.45], [5.04, 11.71, 8.3], [4.65, 9.35, 11.71], [3.3, 10.57, 2.09], [3.55, 6.69, 3.11], [10.72, 2.68, 0.33], [7.66, 8.22, 7.06], [5.74, 8.73, 2.55], [0.86, 2.46, 6.95], [2.22, 8.04, 0.67], [5.11, 3.47, 8.13], [5.76, 5.51, 10.24], [8.71, 11.46, 9.6], [11.03, 5.94, 8.29], [6.12, 8.37, 9.54], [5.23, 0.38, 0.49], [10.0, 2.35, 4.27], [9.42, 8.84, 10.79], [3.4, 3.72, 2.43], [9.25, 5.49, 5.03], [0.49, 11.75, 2.58], [2.14, 6.02, 7.59], [0.26, 3.16, 4.78], [9.01, 3.4, 6.15]]}}, "density": {"method": "It's an input.", "g_per_cm3": 2.28}, "pressure": {"method": "The static pressure at that density, in r²SCAN+rVV10 by our DFT code.", "known_error": "It was within 1.5 GPa of VASP's in 19 films. It depends on the quench, and isn't a prediction of a deposited film's stress.", "gpa": -4.9}, "thermal_conductivity": {"method": "Calculated by the harmonic theory of Allen and Feldman, in r²SCAN+rVV10 without spin, by our plane-wave PAW DFT code. That relaxed the cell's atoms again at its volume, to 0.003 eV/Å, and found its force constants by perturbation theory, at 500 eV and the k-point (¼, ¼, ¼). They were interpolated to 4×4×4 wavevectors. The long-ranged forces of the Born charges are left out in this cell, where the filled and empty levels at that k-point, which may be a defect's, lie within 0.5 eV, and the levels there are smeared by 0.05 eV. A mode's diffusivity sums its couplings to the others by the heat flux, and we gave that sum's delta function a Gaussian's standard deviation of 1.4 meV, which is four spacings of the lower half of the modes. The modes have Bose–Einstein statistics, and the structure is frozen at every temperature. Anharmonicity, the long free paths of sound waves, any electrons' heat and a film's interfaces are left out.", "known_error": "It failed its check, and can read far too low. For 17 films of silicon nitride, silicon and carbon at room temperature, it gave a median 0.7 of the measured value, and 0.4 to 1.0 for eight in ten. It told them apart no better than one constant does. Hydrogenated silicon came out at a third of the measured value, and a bulk diamond-like carbon at under a tenth. Three carbon films read 0.8 to 1.5 at room temperature, and 0.4 to 0.9 at 100 K.", "cautions": ["Some of these results are doubtful; see the notes after them."], "at_300_k_w_per_m_k": 0.767, "along_x_y_and_z_at_300_k_w_per_m_k": [0.737, 0.793, 0.77], "by_temperature_w_per_m_k": {"100 K": 0.379, "150 K": 0.545, "200 K": 0.652, "250 K": 0.721, "300 K": 0.767, "400 K": 0.822, "500 K": 0.852, "600 K": 0.869}, "notes_on_the_results": {"cautions": ["In this cell, halving or doubling the Gaussian changes the value at 100 K by 14%."]}}, "notes_on_the_results": {"remarks": ["At this density 1 of the 6 melts ended with a large hole, or with no network that runs through the cell in all three directions, and is left out.", "The cells that count have small voids, as 4% of their volume lies over 2.5 Å from any atom."]}, "run_times": ["r²SCAN+rVV10 relaxation, perturbation theory and Allen–Feldman sums in our DFT code (100 atoms): 663 s on 16 vCPUs (AMD EPYC)."]}